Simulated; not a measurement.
{"formula": "La2BiCuS5", "space_group": "Pnma", "property": "lattice thermal conductivity", "of": {"temperature_K": 300}, "method": {"name": "the phonons' Boltzmann equation with three-phonon, four-phonon and isotope scattering, and wave-like tunnelling between branches, on forces from r²SCAN", "program": "The DFT code, phono3py 4.13 and FourPhonon 1.3, with our own scripts for the force constants", "known_error": "Our test against measurement left out runs that failed such a check."}, "notes": ["The crystal is taken as perfectly ordered, and any mixing of its elements on one kind of site, as in a solid solution, would usually lower the conductivity, and greatly if their masses differ widely.", "An element's sites are numbered in the order in which the structure lists them.", "Wavevectors q are in the reciprocal axes of the conventional cell.", "The vibrations are calculated without spin–orbit coupling, which can shift them with such heavy atoms.", "The remaining notes are on the crystal's structure and ground state.", "r²SCAN puts Cu's and Ag's filled d levels too high, so such a compound's gap is typically 0.6 to 1.1 eV too narrow, and can close."], "caution": "Some of these results are doubtful; see the notes after them.", "structure": {"cell": {"a": 12.06, "b": 3.998, "c": 17.075}, "sites": [["La", "4c", 0.0352, 0.25, 0.1733], ["La", "4c", 0.3741, 0.25, 0.0971], ["Bi", "4c", 0.2996, 0.25, 0.8629], ["Cu", "4c", 0.4099, 0.25, 0.4972], ["S", "4c", 0.0102, 0.25, 0.7017], ["S", "4c", 0.0854, 0.25, 0.9262], ["S", "4c", 0.106, 0.25, 0.4687], ["S", "4c", 0.2624, 0.25, 0.2655], ["S", "4c", 0.3087, 0.25, 0.6095]], "relaxed_in": "r²SCAN", "starting_structure": "a calculated one from the Materials Project"}, "values": {"conductivity_W_per_m_K": null}, "ground_state": {"method": "r²SCAN", "program": "dft", "energy_above_hull_meV_per_atom": 0, "magnetic_order": "none"}, "notes_on_the_results": {"notes": ["The conductivity isn't settled, since the mesh of phonons is too coarse for it.", "The solution itself came to 1.06 W/(m K), as a mean over directions. That and the figures below may be far off, and count as no values. The force constants were fitted to the forces in 40 randomly displaced supercells, with Born charges found by perturbation theory with r²SCAN.", "By direction, the solution came to 0.69 W/(m K) along a, 1.76 along b and 0.73 along c.", "The heat capacity is 1.70 MJ/(m³ K). In displacements as large as classical thermal motion's, the cubic forces are 18% of the harmonic ones. The strongest bonds set that figure, which says little of a loosely held atom. Over all the modes, most of which carry little heat, the phonons' widths are on average 5.6% of their frequencies. Four-phonon collisions make 21% of the scattering of those that carry the heat.", "Half of the heat is carried by phonons below 33 cm⁻¹, and nine tenths below 124, in a spectrum that reaches 322. Half is carried by free paths of over 14 nm, in modes that hold 0.62% of the heat capacity. Half is carried by phonons that are faster than 2.0 km/s, and half by those that live longer than 7.6 ps. These medians follow whichever modes still carry the heat, so more scattering can raise them. Those figures are of the mean over directions. In the worst one, half of the heat is carried by modes that hold 0.15% of the heat capacity, and the carriers' velocities have a median component that way of 1.5 km/s, and their lifetimes a median of 8.7 ps. In the best, those are 0.79%, 1.6 km/s and 4.6 ps.", "By frequency, in steps of 20 cm⁻¹ from zero, the shares of the heat are 12, 45, 13, 6, 8, 5, 4, 1 and 1%, with 4% above 180. By branch, counted from the lowest at each wavevector, the first 6 carry 17, 25, 13, 4, 3 and 2%, and the other 102 together 36%.", "These are the 8 modes with the largest shares of the heat on this mesh of 117 wavevectors, each with its number of equivalent wavevectors, its frequency, speed and lifetime, and their joint share: branch 3 at q = (0, 1/13, 0), ×2, 32 cm⁻¹, 4.7 km/s, 25 ps, 9.2%; branch 2 at q = (0, 1/13, 1/3), ×4, 22 cm⁻¹, 2.2 km/s, 39 ps, 6.6%; branch 1 at q = (0, 1/13, 0), ×2, 16 cm⁻¹, 2.4 km/s, 38 ps, 3.8%; branch 2 at q = (1/3, 0, 0), ×2, 22 cm⁻¹, 2.1 km/s, 26 ps, 3.4%; branch 2 at q = (0, 0, 1/3), ×2, 17 cm⁻¹, 2.4 km/s, 26 ps, 3.0%; branch 2 at q = (0, 1/13, 0), ×2, 18 cm⁻¹, 2.7 km/s, 23 ps, 2.9%; branch 1 at q = (1/3, 1/13, 1/3), ×8, 26 cm⁻¹, 2.0 km/s, 9.2 ps, 2.5%; branch 2 at q = (1/3, 0, 1/3), ×4, 27 cm⁻¹, 1.9 km/s, 13 ps, 2.2%. The modes nearest Γ also stand for the longer waves that the mesh misses, so their shares, and those of the lowest frequencies, depend on the mesh. The four-phonon rates are sampled at random, so the lifetime and share of a mode that is scattered mostly that way can be far off.", "It would be 23% higher without four-phonon scattering, the same with one isotope of each element, and 1% lower by relaxation times, which treat every collision as resisting the flow. Tunnelling between modes gives 29% of it, or 0.31 W/(m K), which is left out of the shares of the heat above. Our own correction for the longest sound waves, which phono3py's mesh samples poorly, gives 12% of the conductivity. In grains of 100 nm, whose walls scatter every phonon, it is 0.90 W/(m K), or 85% as much. That includes 0.31 W/(m K) of tunnelling, which was calculated again with the walls' scattering added to the modes' widths. Of the heat in those grains, tunnelling aside, half is carried below 42 cm⁻¹ and nine tenths below 137, and the lowest three branches carry 45%. With tunnelling, the conductivity within such a grain is 0.61 W/(m K) along a, 1.46 along b and 0.61 along c. Tunnelling isn't calculated again for the mean values without four-phonon scattering and with one isotope of each element, but is held at 0.31 W/(m K).", "By the fitted force constants, the lowest optical mode at Γ is 34 cm⁻¹, moving the atoms mostly along b, with 41% of its kinetic energy on Bi, 27% on Cu, 18% on La (16% on La1) and 13% on S; and the lowest mode of the waves that double the cell, at q = (0, 0, 1/2), is 22 cm⁻¹, moving the atoms mostly along a, with 41% of its kinetic energy on La (21% on La1 and 20% on La2), 29% on Bi and 20% on S. Under 40 cm⁻¹ the fit can be off by tens of cm⁻¹, and can hide a weak instability. A mode can be low because its atoms are heavy, so these shares needn't show which atom is held most loosely.", "At 300 K its phonons are strongly damped. Heat then also shifts their frequencies, which is left out, and can change the value by a third or more.", "A separate calculation of its harmonic spectrum, by frozen waves, found no imaginary mode at its own wavevectors."]}, "run_times": {"this_property": ["Drawing of randomly displaced supercells: 2 s on 4 vCPUs (AMD EPYC).", "r²SCAN single point, 44 runs: from 29 s (144 atoms, 2 k-points) to 3.5 min (180 atoms, 2×2×2 k-mesh) on 16 vCPUs (AMD EPYC), summing to 41 min.", "r²SCAN DFPT permittivity and Born charges with their ground state (36 atoms, 32 k-points, further k-points of its own for the field's response): 2.8 min on 16 vCPUs (AMD EPYC).", "phono3py and FourPhonon, phonon Boltzmann transport with three-phonon scattering and randomly sampled four-phonon processes, after a fit of force constants to given forces (36 atoms, 117 three-phonon q-points): 7.1 min on 16 vCPUs (Intel Xeon).", "Together these used 14 vCPU-hours."]}}